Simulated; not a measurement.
{"formula": "Sr6YSc(BO3)6", "space_group": "R-3", "property": "dielectric response", "method": {"name": "r²SCAN perturbation theory, at 0 K", "program": "dft", "known_error": "In our tests against measurements, in r²SCAN, electronic permittivities under 5, in transition metals' compounds, were typically 10% off (4 crystals), and static ones under 20 were 4% off (85, mostly measured at room temperature)."}, "notes": ["The indices and the reflectance, at normal incidence, hold well below the gap and above the vibrations, and the polarisability is by Clausius and Mossotti's relation. A single permittivity is a mean over directions, and the single index and the reflectance follow from the mean electronic permittivity. The principal indices are listed lowest first, and the birefringence is their spread.", "Tensors have x along a and y in the plane of a and b, and a Born tensor is that of the atom at its site's listed position, with a row for each direction of the field. An element's sites are numbered in the structure's order.", "The listed frequencies are harmonic, at Γ and transverse, with each degenerate set given once. Stability away from Γ wasn't calculated.", "The remaining notes are on the crystal's structure and ground state.", "The gap in r²SCAN is typically 20 to 30% too narrow, by our tests."], "values": {"static_permittivity": 11.1, "electronic_permittivity": 3.08, "ionic_permittivity": 8.0, "refractive_index": 1.76, "principal_refractive_indices": [1.746, 1.746, 1.775], "birefringence": 0.029, "reflectance_below_the_gap": 0.075, "electronic_polarisability_Å3_per_formula_unit": 39.3, "static_permittivity_tensor": [[11.1, 0, 0], [0, 11.1, 0], [0, 0, 11.0]], "electronic_permittivity_tensor": [[3.05, 0, 0], [0, 3.05, 0], [0, 0, 3.15]], "born_charges_e": [{"site": "Sr", "mean": 2.5, "tensor": [[2.57, 0.2, 0.05], [0.18, 2.55, 0.05], [0.1, -0.05, 2.38]]}, {"site": "Y", "mean": 3.74, "tensor": [[3.49, -0.22, 0], [0.22, 3.49, 0], [0, 0, 4.23]]}, {"site": "Sc", "mean": 3.81, "tensor": [[3.77, -0.04, 0], [0.04, 3.77, 0], [0, 0, 3.89]]}, {"site": "B", "mean": 2.07, "tensor": [[2.15, -0.83, -0.08], [-0.97, 1.31, -0.51], [-0.25, -0.38, 2.75]]}, {"site": "O1", "mean": -1.88, "tensor": [[-2.12, 0.42, -0.26], [0.58, -1.83, 0.27], [-0.26, 0.21, -1.69]]}, {"site": "O2", "mean": -1.95, "tensor": [[-1.99, -0.01, -0.38], [-0.09, -1.72, -0.11], [-0.5, -0.08, -2.13]]}, {"site": "O3", "mean": -2.0, "tensor": [[-1.55, 0.19, -0.18], [0.18, -1.8, 0.59], [-0.18, 0.7, -2.66]]}], "infrared_active_frequencies_cm-1": [94, 100, 114, 115, 152, 154, 164, 169, 186, 208, 209, 230, 233, 255, 267, 283, 329, 340, 356, 371, 582, 582, 597, 614, 749, 755, 931, 936, 1195, 1222, 1299, 1317], "permittivity_that_each_adds": [0.03, 0.49, 0.8, 0.37, 0.01, 1.17, 0.25, 0.2, 1.27, 0.22, 0.76, 0.02, 0.13, 0.55, 0.03, 0.07, 0.18, 0.45, 0.04, 0.39, 0.01, 0.0, 0.0, 0.02, 0.1, 0.01, 0.0, 0.01, 0.22, 0.05, 0.15, 0.01], "other_optical_frequencies_cm-1": [85, 102, 108, 132, 139, 152, 162, 186, 187, 199, 228, 235, 261, 275, 294, 336, 346, 422, 580, 588, 605, 609, 766, 772, 937, 947, 1199, 1292, 1303, 1320], "highest_polar_longitudinal_frequency_cm-1": 1355}, "structure": {"cell": {"a": 12.253, "c": 9.268}, "sites": [["Sr", "18f", 0.0428, 0.4697, 0.3093], ["Y", "3a", 0, 0, 0], ["Sc", "3b", 0, 0, 0.5], ["B", "18f", 0.0574, 0.1968, 0.2385], ["O", "18f", 0.0022, 0.2626, 0.1901], ["O", "18f", 0.0381, 0.8739, 0.147], ["O", "18f", 0.0499, 0.1641, 0.3829]], "relaxed_in": "r²SCAN", "starting_structure": "a measured one from the Crystallography Open Database"}, "ground_state": {"method": "r²SCAN", "program": "dft", "energy_above_hull_meV_per_atom": 0, "magnetic_order": "none"}, "notes_on_the_results": {"notes": ["Of the 8.00 that the ions add to the mean permittivity, 1.27 comes from the vibration at 186 cm⁻¹ (kinetic energy 70% O and 15% Sr), 1.17 from that at 154 cm⁻¹ (46% O, 24% Y and 15% Sr) and 0.80 from that at 114 cm⁻¹ (47% Sr, 27% O and 21% Y). The lowest vibration that adds 0.1 or more is at 100 cm⁻¹ (76% Sr, 11% Y and 10% O), and adds 0.49. The polar vibrations' mean frequency, weighted by what each adds and taken over inverse squares, is 167 cm⁻¹.", "The lowest optical vibration's kinetic energy is 73% Sr and 25% O, and the highest one's 71% B and 29% O.", "The structure's symmetry forbids piezoelectricity."]}, "run_times": {"this_property": ["r²SCAN DFPT Γ-point phonons, permittivity and Born charges with their ground state (32 atoms, 3×3×3 k-mesh, further k-points of its own for the field's response): 64 s on 16 vCPUs (AMD EPYC)."]}}